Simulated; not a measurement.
{"step": "Rh(MeCp)(chd)* → Rh(chd)* + (MeCp)*", "covered_by": "CO*, 13 in the cell, or 7.3 a nm²", "abbreviations": {"MeCp": "methylcyclopentadienyl, C6H7", "chd": "1,3-cyclohexadiene, C6H8"}, "face": "Rh(211)", "about": "Part of a network of reactions for the thermal atomic layer deposition of Rh on itself. The slab was cut from the crystal at rev-vdW-DF2's lattice (a = 3.811 Å), and is 8.4 Å thick, with its lowest 50% of atoms held. It has (111) terraces three atoms wide, between (100) steps. In rev-vdW-DF2's tests of this slab with Cl, CO and an adatom, a finer k-mesh than the energies' moved an energy of adsorption by up to 0.02 eV (1.3%), a wider cell (where the site was the same) by 0.006 eV (0.4%), and more held layers by 0.03 eV (1.7%), where the percentages are of those energies' mean size. The clean slab has no moment in rev-vdW-DF2, but r²SCAN+rVV10 has a magnetic state that is 2 meV an atom lower, which isn't used.", "method": "Plane-wave PAW DFT in our DFT code. rev-vdW-DF2 made the structures and vibrations, from starts that learned potentials proposed, and r²SCAN+rVV10, optB88-vdW and RPBE are single points on those structures. optB88-vdW is close kin to rev-vdW-DF2, so their agreement shows little. RPBE has no dispersion, so it binds large fragments too weakly, to the slab and to each other. A star marks what is adsorbed. Energies are electronic, with no zero-point energy unless they say so. PET-MAD ran with D3 dispersion. The slab is Rh120, with its lowest 60 atoms held, in a cell of 1.78 nm² by 27.5 Å, with a dipole correction. Its k-mesh is 2×2 shifted for structures and 2×2 shifted for energies, which are extrapolated from a Gaussian smearing of 0.2 eV. Each energy had a search for lower electronic states. rev-vdW-DF2's also tested for a magnet, and the other methods have spin only where it found one. In a bond or a structure the slab's atoms are marked (s) and the layer's (l), and z is from the slab's highest atom under the layer alone. Atoms count as bonded within 1.22 times the sum of their covalent radii plus 0.1 Å, and hollows of different stacking aren't told apart. Wavenumbers are with the slab held still, so by the reduced mass the stretch of a bond to one of its atoms is too low, by up to about half where that atom is much the lighter. The layer is held still too, so the stretch of a heavy atom's bond to one of its light atoms can be several times too low. The layer's copies are spectators, and whatever the equation names is added to them. Every structure has that same count, which stay whole on the slab but are arranged anew, and its energy is taken against the layer alone, as its own search arranged it, which needn't be the lowest way. What is added can squeeze the spectators into the rest of a small cell, which can cost more than on a wide face at this coverage. Only a metal atom that is added, bare or in a complex, may bond to spectators, and not if one of its ligands is their like. Any other bond to one counts as another species, and so as another step. Whether such a layer would form, or last at a process's temperature, isn't tested here. Each reactant and product is at its lowest found, in a cell of its own with the whole layer. But Rh(MeCp)(chd)* was sought by landing the free molecule, so a lower form may lie behind a barrier. A path may pass through such a form, and the values still count from the given one.", "the_layer_alone_in_rev-vdW-DF2": {"copies_by_their_bonds": {"C to 2 Rh": 9, "C to 3 Rh": 4}}, "search": "The learned potential PET-MAD began 32 scans, tried tops in 80 further arrangements of the spectators, and refined the lowest. DFT tried 3 of its lowest paths, and a lower one may exist. Moves between sites, of the spectators too, are taken to be faster than the step.", "known_errors": ["Against 15 barriers of small molecules on Ru, Rh, Ir and NiAl, derived from measurements (three are those of functionals that match molecular beams, one of them RPBE), the mean absolute error was 0.41 eV (46% of the mean size) in rev-vdW-DF2, 0.50 (55%) in r²SCAN+rVV10, 0.35 (39%) in optB88-vdW and 0.16 (18%) in RPBE. On average rev-vdW-DF2 put the 7 from the gas 0.56 eV (77%) too low, the 5 splittings on the surface 0.29 eV (31%) too low and the 3 recombinations 0.28 eV (22%) too high. In rev-vdW-DF2, 29 differences between them of over 0.2 eV (0.87 on average) were 58% off, and 86% had the right sign. So rev-vdW-DF2 missed our pass mark (0.2 eV and 25%, with differences under 50% off and 85% right in sign). RPBE met it. Trends between faces are barely tested. No measured case had a halogen, a precursor or a large ligand, or was on Mo or a silicide.", "In all 26 whole reactions that were checked against tabulated enthalpies (of metal halides, carbonyls and RuO₄), all four methods put the way from the gaseous precursor to the film too far uphill, by a mean 1.6 to 1.9 eV a molecule (47% to 57% of the mean size). Their spread doesn't show this error, and how it's shared among the steps is unknown.", "That check is of clean faces. Among spectators only two values were checked, water's binding among O on Ru and CO's barrier to burning among O on Rh (with 0.44 of a layer, against the measured 0.5), and the mean absolute error was 0.18 eV (20% of the mean size) in rev-vdW-DF2, 0.33 (37%) in r²SCAN+rVV10, 0.18 (21%) in optB88-vdW and 0.27 (30%) in RPBE. These are too few for a pass.", "A lower arrangement may exist. A fragment that is no step's reactant has seldom had such a start.", "Of 161 random states and tops on covered faces, a search twice as long from another seed found one lower by over 0.1 eV for 29 (18%), by 1.12 eV at most, and only a higher one for 25. It found one for 1 of the 2 that had none.", "In 14 random cases with no spin in the narrower cells, VASP's r²SCAN+rVV10 gave the saddles' heights over their two ends within 0.008 eV of this program's on average (1.0% of their mean size), and 0.04 eV at worst."], "outcome": "The top is a saddle that was converged on DFT's forces, with a negative curvature along its mode. DFT relaxations from its two sides gave the structures before and after it. Those could stop at 0.05 eV/Å, so either may be a shelf and no true minimum.", "top_above_the_reactants_eV": {"covered": {"rev-vdW-DF2": 0.69, "r²SCAN+rVV10": 0.55, "optB88-vdW": 0.95, "RPBE": 1.54, "range": "0.99 eV, 106% of their mean size (0.40 eV without RPBE)"}, "clean": {"rev-vdW-DF2": 0.05, "r²SCAN+rVV10": 0.05, "optB88-vdW": 0.04, "RPBE": 0.02}}, "top_above_the_free_molecule_eV": {"covered": {"rev-vdW-DF2": -1.7, "r²SCAN+rVV10": -2.35, "optB88-vdW": -1.62, "RPBE": 2.67, "range": "5.02 eV, 241% of their mean size (0.73 eV without RPBE)", "signs": "differ, but only by RPBE's"}, "clean": {"rev-vdW-DF2": -3.26, "r²SCAN+rVV10": -3.91, "optB88-vdW": -3.19, "RPBE": 0.05}}, "rise_of_the_top_from_the_clean_face_eV": {"rev-vdW-DF2": 1.56, "r²SCAN+rVV10": 1.55, "optB88-vdW": 1.57, "RPBE": 2.62, "range": "1.07 eV, 59% of their mean size (0.02 eV without RPBE)", "signs": "agree"}, "entrance": "PET-MAD pressed the molecule through the layer onto the slab and lifted it off in several ways, and DFT relaxed only the highest point of the lowest one or two, with the height of its centre held and springs that keep its bonds from stretching far, which can raise it. A point whose layer then moved by over 0.8 Å is passed over, so the easiest way in may be lower. It lay 5.3 Å from the slab, and at -0.62 eV against the free molecule in rev-vdW-DF2. So no clear barrier over the gas was seen, but the potential may hide one further in. The layer moved by up to 0.3 Å in that relaxation, so a point further in may lie higher.", "rates": {"about": "By transition-state theory, at kT/h over the highest in free energy of the top and the two sides, with no tunnelling, diffusion or count of equivalent paths. Where two fragments meet, a constant is per site, and is to be multiplied by both coverages. The adsorbate's atoms vibrate harmonically on a rigid slab, with imaginary modes and those under 50 cm⁻¹ raised to that, which understates the entropy of what is loosely bound. They leave out the layer's own vibrations and the entropy of its arrangements. The products apart have no energy here, so no rise to them is counted.", "°C": [200, 300, 400], "forward": {"rev-vdW-DF2_zero_point_change_to_the_top_eV": -0.08, "rev-vdW-DF2_prefactor_over_the_top_at_300_°C_per_s": "2.3e+12", "log10_rate_constant_per_s": {"rev-vdW-DF2": [5.9, 7.0, 7.8], "r²SCAN+rVV10": [7.3, 8.2, 8.8], "optB88-vdW": [3.0, 4.7, 5.9], "RPBE": [-3.2, -0.5, 1.5], "range": [10.5, 8.7, 7.3], "range_without_RPBE": [4.3, 3.5, 2.9]}}, "from_the_gas": {"about": "Of an ideal gas that is trapped at every collision, and then either leaves or takes this step, on 15 sites a nm². It assumes a free way to where the path begins, which may be a ready hole in the layer, so the real chance may be orders of magnitude lower.", "collisions_per_site_and_s_at_10_Pa": [5000.0, 4500.0, 4200.0], "log10_chance_per_collision_if_the_way_in_is_free": {"rev-vdW-DF2": [0.0, 0.0, 0.0], "r²SCAN+rVV10": [0.0, 0.0, 0.0], "optB88-vdW": [0.0, 0.0, 0.0], "RPBE": [-34.8, -29.8, -26.2], "range": [34.8, 29.8, 26.2], "range_without_RPBE": [0.0, 0.0, 0.0]}}}, "in_rev-vdW-DF2": {"apart": {"Rh(MeCp)(chd)*": "Rh to 3 Rh; C to 1 Rh (×3)"}, "along_the_path": {"before": {"eV_against_the_top_on_the_structures_mesh": -0.24, "parting_Rh1–C9_Å": 2.18, "bonded": "Rh to 5 Rh; C to 1 Rh (×4); C to 2 Rh"}, "top": {"eV_against_the_top_on_the_structures_mesh": 0.0, "parting_Rh1–C9_Å": 2.34, "bonded": "Rh to 5 Rh; C to 1 Rh (×4); C to 2 Rh"}, "after": {"eV_against_the_top_on_the_structures_mesh": -0.97, "parting_Rh1–C9_Å": 4.26, "bonded": "Rh to 5 Rh; C to 1 Rh (×5)"}}, "at_the_top": {"bonds_to_the_slab_Å": {"Rh1–Rh(s)": [2.63, 2.67, 2.71, 2.86, 2.96], "C6–Rh(s)": [2.07], "C7–Rh(s)": [2.25, 2.46], "C9–Rh(s)": [2.25], "C11–Rh(s)": [2.15], "C13–Rh(s)": [2.29]}, "own_bonds_Å": {"C2–C6": 1.5, "C6–C7": 1.46, "Rh1–C9": 2.34, "C7–C9": 1.46, "Rh1–H10": 2.02, "C9–C11": 1.51, "C6–C13": 1.48, "C11–C13": 1.47, "Rh1–C15": 2.15, "Rh1–C17": 2.43, "C15–C17": 1.43, "C17–C19": 1.38, "C19–C21": 1.49, "C21–C24": 1.54, "Rh1–C27": 2.21, "C15–C27": 1.42, "C24–C27": 1.51}, "bader_charge_e": 0.42, "bader_charges_e": {"Rh1": 0.24, "C2": 0.02, "C6": -0.06, "C7": -0.12, "C9": -0.15, "C11": -0.09, "C13": -0.1, "C15": -0.08, "C17": -0.04, "C19": -0.04, "C21": 0.03, "C24": 0.04, "C27": -0.07}, "work_function_eV": {"the_layer_alone": 6.81, "with_it": 5.58}, "wavenumbers_cm-1": "95i 62 72 86 116 121 126 128 153 182 187 208 221 236 263 278 316 334 352 401 504 520 529 541 554 653 714 730 777 778 800 816 827 843 874 887 899 908 920 931 958 962 981 984 992 1002 1034 1063 1106 1119 1149 1153 1170 1196 1213 1219 1255 1277 1303 1329 1337 1357 1404 1408 1419 1424 1429 1445 1519 2837 2906 2909 2910 2925 2947 2970 2973 3011 3039 3076 3088 3094 3106 3128", "to_the_nearest_spectators_Å": ["H28–C(l) 2.25", "H5–O(l) 2.34", "H5–O(l) 2.42"], "structure_Å": "Rh1 0.00 0.00 0.82; C2 -2.58 4.99 2.68; H3 -1.98 4.73 3.58; H4 -3.63 4.82 2.92; H5 -2.40 6.05 2.48; C6 -2.10 4.12 1.55; C7 -2.18 2.66 1.71; H8 -2.85 2.24 2.47; C9 -0.89 2.09 1.37; H10 -0.51 1.41 2.16; C11 0.04 3.21 0.96; H12 0.91 3.30 1.64; C13 -0.82 4.40 0.87; H14 -0.38 5.38 1.09; C15 1.29 -1.27 1.97; H16 1.95 -1.96 1.42; C17 0.04 -1.75 2.50; H18 -0.32 -2.72 2.17; C19 -0.68 -0.98 3.39; H20 -1.69 -1.31 3.65; C21 -0.12 0.17 4.14; H22 -0.04 -0.13 5.20; H23 -0.86 0.99 4.16; C24 1.25 0.65 3.62; H25 2.05 0.34 4.32; H26 1.31 1.75 3.59; C27 1.64 0.06 2.29; H28 2.56 0.45 1.87; Rh(s) -0.43 1.58 -1.64; Rh(s) 0.08 -1.05 -1.60; Rh(s) 1.92 0.73 -0.90; Rh(s) -2.44 1.24 -0.01; Rh(s) -2.11 -1.48 -0.02; Rh(s) -3.27 3.87 -0.14; Rh(s) 1.28 3.32 -0.79; Rh(s) -1.05 4.30 -1.41; C(l) 4.57 1.35 1.39; O(l) -1.16 7.74 1.47; O(l) -4.19 7.67 2.59"}}, "notes": ["On the clean face, the reactants are still whole on both sides of the saddle, so it only changes how they're bound.", "In RPBE the reactant lies above the free molecule at this structure, so barriers and rates from that state mean little there."], "doubts": ["Some of these results are doubtful; see the notes after them."], "notes_on_the_results": {"doubts": ["Rh(MeCp)(chd)* on the clean face has a ring that lies on the slab, and holds its Rh by only one carbon, so it's well on the way to splitting."]}, "run_times": ["a search for a fragment's layers with the learned potential PET-MAD (192 atoms): 8,826 s on 16 vCPUs (AMD EPYC).", "anneals by molecular dynamics, and relaxations with a learned potential, and not DFT (146 atoms): 90 s on one shared H100.", "relaxations with a learned potential, and not DFT (146 atoms): 2 s on one shared H100.", "rev-vdW-DF2 relaxation of a slab in our DFT code, 4 runs (146 atoms): 480 to 1,630 s each on 16 vCPUs (AMD EPYC, Intel Xeon).", "rev-vdW-DF2 single point on a slab in our DFT code, with a search for lower electronic states, 4 runs (146 to 174 atoms): 110 to 1,883 s each on 16 vCPUs (AMD EPYC, Intel Xeon).", "a search for a fragment's poses with the learned potential PET-MAD (148 atoms): 2,821 s on 16 vCPUs (AMD EPYC).", "a search for a step's saddles with the learned potential PET-MAD, 2 runs (148 to 174 atoms): 2,049 to 4,595 s each on 16 vCPUs (AMD EPYC, Intel Xeon).", "a search for a fragment's poses among spectators with the learned potential PET-MAD (174 atoms): 2,125 s on 16 vCPUs (AMD EPYC).", "rev-vdW-DF2 search for a saddle and its ends in our DFT code, with the learned potential PET-MAD choosing the steps (174 atoms): 17,085 s on 16 vCPUs (Intel Xeon).", "r²SCAN+rVV10 single point on a slab in our DFT code, with a search for lower electronic states, 2 runs (146 to 174 atoms): 307 to 534 s each on 16 vCPUs (AMD EPYC).", "optB88-vdW single point on a slab in our DFT code, with a search for lower electronic states, 2 runs (146 to 174 atoms): 131 to 314 s each on 16 vCPUs (AMD EPYC, Intel Xeon).", "RPBE single point on a slab in our DFT code, with a search for lower electronic states, 2 runs (146 to 174 atoms): 220 to 243 s each on 16 vCPUs (AMD EPYC, Intel Xeon).", "rev-vdW-DF2 force constants of an adsorbate by finite differences in our DFT code, 5 runs (174 atoms): 1,742 to 6,407 s each on 16 vCPUs (Intel Xeon)."]}